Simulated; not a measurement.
{"subject": "A step of wet etching: the Ge–Si bond of GeH–Si at a corner of a ten-atom cage cut from silicon and capped with H, as on a (111) face, with Si elsewhere, attacked in water by H₂O₂, as an oxidant, with 3 further water molecules", "context": "The cluster is a free molecule that stands for one site of SiGe, with no lattice to hold it. The etchant is met in peroxide baths. Clusters and etchants are crossed systematically, so this needn't be a workable etch, and one step's rate isn't a film's etch rate.", "cluster_smiles": "[SiH2]1[SiH]2[SiH2][SiH]3[SiH2][SiH]1[SiH2][GeH:1]([SiH2]2)[SiH2:2]3", "etchant_smiles": "[OH:3][OH:4]", "numbered_atoms": "1 is the centre, 2 leaves it, and 3 or an atom like it attacks, and parts from 4. Protons on N, O, S and halogens are free to move, so the names are of the starting forms.", "total_charge": 0, "method": {"search": "A learned potential (OrbMol-v2), with a correction for the solvent that we fitted to DFT, searched at random for the complexes, intermediates and saddles, with protons passing directly or by way of the other molecules. It kept only paths on which the named etchant breaks the named bond, though a water may bind the centre too, and which leave the cluster's other bonds whole. So an attack by another of the molecules, on another bond or on a capping group may be faster. Most of that search ran on a quicker network that we taught to copy the potential, which then refined the lowest. All structures are closed shells, so no path by way of radicals, or of the solid's own electrons and holes, was searched.", "structures_and_vibrations": "B3LYP-D4 in PySCF, in a C-PCM continuum of water with SMD's radii (but at least 2 Å for metals), then converged the lowest candidates, followed each saddle downhill to both its ends by relaxations in short steps, and gave the vibrations, by differences of its forces. Its basis is def2-SVP on H to F, and def2-TZVP on heavier atoms without the main groups' f functions, with diffuse functions on N, chalcogens and halogens. Every structure, vibration and energy here is from DFT or beyond. ", "energies": "Final energies are single points by PySCF, in the def2-TZVPD basis with density fitting, in SMD's continuum of water at 25 °C, with SMD18's radii for Br and I and at least 2 Å for each metal. Elements past Kr have def2's scalar-relativistic core potentials, and there is no other relativity, no spin–orbit coupling and no counterpoise correction. The second continuum is C-PCM, with 1.2 times the van der Waals radii (1.32 Å for H, and at least 2.4 Å for metals) and no surface tensions. The values in a vacuum are on the same structures. There most ions with two or more negative charges don't bind their last electrons, which only the basis holds in.", "charges_and_bond_orders": "Charges, Wiberg's bond orders (both in intrinsic atomic orbitals) and frontier levels are ωB97M-V's in SMD. Atoms are numbered by their lines in that point's own structure, and angles are in degrees.", "free_energies": "A free energy adds to each method's energy the zero-point and thermal terms of a rigid rotor and harmonic oscillator, with Grimme's free-rotor entropy for soft modes, at 1 mol/L. Each state is the lowest arrangement that was found for it, with no symmetry number or entropy of conformers, so values are for one bond. Changes of conformer and of hydrogen bonds, the moves of protons away from an intermediate's centre or within the reactants' and products' complexes, and a metal's uptake of water are all taken to be fast.", "barriers_and_rates": "The barrier is the largest rise in free energy along the path, from the separate reactants, their complex, or any intermediate that is reached before that rise's top. B3LYP-D4, with estimated thermal terms, judges which minima off the path are so reached. But where such a minimum seemed deep enough to raise the barrier, and its way in lay within about 30 kJ/mol of that top, ωB97M-V at 25 °C settles it for all methods. Every method's barrier is along the path that is lowest by ωB97M-V, which needn't be its own lowest. Rates are Eyring's, with no tunnelling or recrossing. The continuum is that of pure water at 25 °C at every temperature, which is a rough stand-in for a hot or concentrated bath, and its own entropy is counted in the energy. Bringing molecules together costs a gas's entropy here, so a barrier from the separate reactants probably grows too fast with temperature, by roughly 15 kJ/mol in 100 K, and these rates give no reliable activation energy."}, "known_errors": "These calculations missed their check against measurements, in every method. On 31 measured rates of molecules in water, ωB97M-V's barriers are 13 kJ/mol (17%) off on average, which is over a hundredfold in rate. It orders 49 of 53 clearly different pairs of molecules' rates rightly, but its differences are about as far off as the measured ones are large. Against 19 etch rates of Si, Ge and their compounds, each taken as one site's barrier, it's 27 kJ/mol (30%) off, and orders only 16 of 21 clear pairs rightly, so it doesn't predict selectivities. Its 22 activation energies are 30 kJ/mol (51%) too low on average. No molecule tested an oxidation, fluoride's attack on Si, or any bond of Si or Ge but Si–O, and nothing tested HfO₂, ZrO₂, a low-k film or any III–V compound but AlN. For bonds of Ge, ωB97M-V rightly makes SiGe slower than Si in TMAH, but with a barrier 40 kJ/mol (46%) too high. That of Ge in H₂O₂ is 57 (83%) too high, which wrongly makes it slower than Si there, though it really etches far faster. In our oxidations by peroxides, ωB97M-V is on average 14 kJ/mol (about 12% of the barrier) above CCSD(T) at 100 highest saddles whose O–O is over 1.7 Å, by up to 49, but on average level with it at 292 shorter ones. So a barrier with a long O–O is probably too high, and its choice between two mechanisms with unlike O–O lengths is unreliable. The products' complex is the lowest oxidised form that was found, which may lie further steps beyond the last saddle. In our own tests, three new searches in place of the one, with an earlier and less thorough way of following them up, moved 102 barriers by 4 kJ/mol (6%) on average, 13 of them by over 10, and by at most 26. Converging and vibrating the structures again in a triple-zeta basis on every atom moved 21 smaller cases' barriers by 1.2 kJ/mol (1.4%) on average, and by at most 4. The forces leave out the grid's response. Adding it, on a finer grid, moved 34 structures' free energies by 0.3 kJ/mol on average (0.4% of a typical barrier), and by at most 3.", "separate_reactants": {"about": "The zero of every level is the cluster alone at 1 mol/L, and the etchant together with its waters at 1 mol/L, each in the continuum.", "cluster": {"centre": "Ge8", "centre's_charge": -0.1, "centre's_neighbours": [{"atoms": "Ge8–Si10", "group": "SiH₂(Si), which leaves", "length_ang": 2.395, "bond_order": 0.99, "charge": 0.28}, {"atoms": "Ge8–Si7", "group": "SiH₂(Si)", "length_ang": 2.395, "bond_order": 0.99, "charge": 0.28, "angle_from_the_leaving_atom": 109}, {"atoms": "Ge8–Si9", "group": "SiH₂(Si)", "length_ang": 2.395, "bond_order": 0.99, "charge": 0.28, "angle_from_the_leaving_atom": 109}, {"atoms": "Ge8–H22", "group": "H", "length_ang": 1.548, "bond_order": 0.96, "charge": -0.04, "angle_from_the_leaving_atom": 110}], "highest_filled_eV": -9.39, "lowest_empty_eV": 0.417}, "etchant_with_its_waters": {"molecules": "H₂O₂ + 3 H₂O", "highest_filled_eV": -10.452}}, "mechanism": "oxidation in several steps", "lowest_path_found": [{"point": "the reactants' complex", "molecules": "GeSi₉H₁₆ + H₂O₂ + 3 H₂O", "free_energy_at_25_C_kJ_per_mol": {"ωB97M-V": 26.3, "PBE0-D3(BJ)": 24.7, "r²SCAN-D4": 27.2, "LC-ωPBE-D3(BJ)": 24.7, "ωB97M-V in C-PCM": 38.0}, "energy_without_thermal_terms_by_ωB97M-V_kJ_per_mol": -25.2, "centre": "Ge8", "centre's_charge": -0.1, "centre's_neighbours": [{"atoms": "Ge8–Si10", "group": "SiH₂(Si), which leaves", "length_ang": 2.394, "bond_order": 0.99, "charge": 0.27}, {"atoms": "Ge8–Si7", "group": "SiH₂(Si)", "length_ang": 2.397, "bond_order": 0.98, "charge": 0.28, "angle_from_the_leaving_atom": 108}, {"atoms": "Ge8–Si9", "group": "SiH₂(Si)", "length_ang": 2.394, "bond_order": 0.99, "charge": 0.28, "angle_from_the_leaving_atom": 111}, {"atoms": "Ge8–H27", "group": "H", "length_ang": 1.548, "bond_order": 0.96, "charge": -0.04, "angle_from_the_leaving_atom": 110}]}, {"point": "saddle 1", "what": "Between the two ends of its descents, Si10–O11 forms, H35 moves from O11 to O13 and H37 moves from O13 to O14.", "unstable_mode_per_cm": "494i", "that_mode_mostly_changes": ["O13–H37", "O14–H37"], "free_energy_at_25_C_kJ_per_mol": {"ωB97M-V": 94.0, "PBE0-D3(BJ)": 86.7, "r²SCAN-D4": 74.5, "LC-ωPBE-D3(BJ)": 101.5, "ωB97M-V in C-PCM": 101.5}, "energy_without_thermal_terms_by_ωB97M-V_kJ_per_mol": 45.0, "note": "By ωB97M-V, with the thermal terms, it lies under a neighbouring minimum, and so is no barrier from that side.", "centre": "Ge8", "centre's_charge": -0.24, "centre's_neighbours": [{"atoms": "Ge8–Si10", "group": "SiH₂(O)(Si), which leaves", "length_ang": 2.565, "bond_order": 0.7, "charge": 0.55}, {"atoms": "Ge8–Si7", "group": "SiH₂(Si)", "length_ang": 2.404, "bond_order": 0.99, "charge": 0.24, "angle_from_the_leaving_atom": 117}, {"atoms": "Ge8–Si9", "group": "SiH₂(Si)", "length_ang": 2.404, "bond_order": 0.99, "charge": 0.24, "angle_from_the_leaving_atom": 119}, {"atoms": "Ge8–H27", "group": "H", "length_ang": 1.571, "bond_order": 0.96, "charge": -0.08, "angle_from_the_leaving_atom": 110}], "other_changing_bonds": [{"atoms": "Si10–O11", "length_ang": 1.93, "bond_order": 0.36}, {"atoms": "O13–H37", "length_ang": 1.24, "bond_order": 0.39}, {"atoms": "O14–H37", "length_ang": 1.183, "bond_order": 0.45}]}, {"point": "intermediate 1", "what": "an intermediate with the bond whole", "molecules": "GeSi₉H₁₇O₂⁻ + H₃O⁺ + 2 H₂O", "free_energy_at_25_C_kJ_per_mol": {"ωB97M-V": 97.8, "PBE0-D3(BJ)": 91.8, "r²SCAN-D4": 79.9, "LC-ωPBE-D3(BJ)": 107.1, "ωB97M-V in C-PCM": 106.2}, "energy_without_thermal_terms_by_ωB97M-V_kJ_per_mol": 42.6, "centre": "Ge8", "centre's_charge": -0.24, "centre's_neighbours": [{"atoms": "Ge8–Si10", "group": "SiH₂(O)(Si), which leaves", "length_ang": 2.575, "bond_order": 0.69, "charge": 0.56}, {"atoms": "Ge8–Si7", "group": "SiH₂(Si)", "length_ang": 2.404, "bond_order": 0.99, "charge": 0.24, "angle_from_the_leaving_atom": 119}, {"atoms": "Ge8–Si9", "group": "SiH₂(Si)", "length_ang": 2.405, "bond_order": 0.99, "charge": 0.24, "angle_from_the_leaving_atom": 118}, {"atoms": "Ge8–H27", "group": "H", "length_ang": 1.572, "bond_order": 0.95, "charge": -0.08, "angle_from_the_leaving_atom": 110}]}, {"point": "saddle 2", "what": "Between the two ends of its descents, Ge8–O12 forms, Ge8–Si10 breaks, O11–O12 breaks, H34 moves from O13 to O14 and H37 moves from O14 to O11.", "unstable_mode_per_cm": "343i", "that_mode_mostly_changes": ["O11–O12", "Ge8–O12"], "free_energy_at_25_C_kJ_per_mol": {"ωB97M-V": 125.5, "PBE0-D3(BJ)": 108.7, "r²SCAN-D4": 80.6, "ωB97M-V in C-PCM": 137.3}, "energy_without_thermal_terms_by_ωB97M-V_kJ_per_mol": 71.3, "centre": "Ge8", "centre's_charge": -0.21, "centre's_neighbours": [{"atoms": "Ge8–Si10", "group": "SiH₂(O)(Si), which leaves", "length_ang": 2.615, "bond_order": 0.56, "charge": 0.66}, {"atoms": "Ge8–Si7", "group": "SiH₂(Si)", "length_ang": 2.411, "bond_order": 0.97, "charge": 0.25, "angle_from_the_leaving_atom": 108}, {"atoms": "Ge8–Si9", "group": "SiH₂(Si)", "length_ang": 2.4, "bond_order": 0.99, "charge": 0.25, "angle_from_the_leaving_atom": 120}, {"atoms": "Ge8–O12", "group": "O(O)(Si)", "length_ang": 2.668, "bond_order": 0.13, "charge": -0.54, "hydrogen_bonds_accepted": 1, "angle_from_the_leaving_atom": 39}, {"atoms": "Ge8–H27", "group": "H", "length_ang": 1.565, "bond_order": 0.95, "charge": -0.08, "angle_from_the_leaving_atom": 115}], "other_changing_bonds": [{"atoms": "O11–O12", "length_ang": 1.584, "bond_order": 0.86}, {"atoms": "O13–H34", "length_ang": 1.067, "bond_order": 0.58}, {"atoms": "O14–H34", "length_ang": 1.426, "bond_order": 0.25}], "other_imaginary_modes_counted_as_real_per_cm": ["4i"]}, {"point": "the products' complex", "molecules": "GeSi₉H₁₆O + 4 H₂O", "free_energy_at_25_C_kJ_per_mol": {"ωB97M-V": -374.9, "PBE0-D3(BJ)": -358.3, "r²SCAN-D4": -368.2, "LC-ωPBE-D3(BJ)": -368.1, "ωB97M-V in C-PCM": -369.5}, "energy_without_thermal_terms_by_ωB97M-V_kJ_per_mol": -431.5, "centre": "Ge8", "centre's_charge": 0.49, "centre's_neighbours": [{"atoms": "Ge8–Si10", "group": "SiH₂(O)(Si), which leaves", "length_ang": 3.254, "bond_order": 0, "charge": 0.87}, {"atoms": "Ge8–Si7", "group": "SiH₂(Si)", "length_ang": 2.409, "bond_order": 0.96, "charge": 0.25}, {"atoms": "Ge8–Si9", "group": "SiH₂(Si)", "length_ang": 2.397, "bond_order": 0.97, "charge": 0.26}, {"atoms": "Ge8–O12", "group": "O(Si)", "length_ang": 1.848, "bond_order": 0.67, "charge": -0.95, "hydrogen_bonds_accepted": 1}, {"atoms": "Ge8–H27", "group": "H", "length_ang": 1.544, "bond_order": 0.94, "charge": -0.06}]}], "barrier": {"at_25_C_kJ_per_mol": {"ωB97M-V": 125.5, "PBE0-D3(BJ)": 108.7, "r²SCAN-D4": 80.6, "ωB97M-V in C-PCM": 137.3}, "range_over_the_methods_kJ_per_mol": 65.8, "that_range_as_percent_of_ωB97M-V's_barrier": 52, "by_ωB97M-V_it_runs": "from the separate reactants to saddle 2", "its_parts_by_ωB97M-V_kJ_per_mol": {"energy_in_a_vacuum": 52.0, "the_continuum": 19.2, "zero_point_energy": -1.9, "thermal_enthalpy": -2.5, "minus_T_times_entropy": 58.6}, "the_same_rise_by_the_structures'_B3LYP-D4_kJ_per_mol": 126.1}, "rates": [{"celsius": 25, "barrier_by_ωB97M-V_kJ_per_mol": 125.5, "log10_of_the_rate_per_second_with_1_mol_per_L_of_etchant": {"ωB97M-V": -9.2, "PBE0-D3(BJ)": -6.3, "r²SCAN-D4": -1.3, "LC-ωPBE-D3(BJ)": -12.9, "ωB97M-V in C-PCM": -11.3}, "log10_of_the_dilute_rate_constant_from_the_separate_reactants_by_ωB97M-V_L_per_mol_s": -9.2}, {"celsius": 80, "barrier_by_ωB97M-V_kJ_per_mol": 136.9, "log10_of_the_rate_per_second_with_1_mol_per_L_of_etchant": {"ωB97M-V": -7.4, "PBE0-D3(BJ)": -4.9, "r²SCAN-D4": -0.7, "LC-ωPBE-D3(BJ)": -10.5, "ωB97M-V in C-PCM": -9.1}}], "another_path": {"mechanism": "oxidation in one step", "points": ["the reactants' complex", {"point": "saddle 3", "what": "Between the two ends of its descents, Ge8–O12 forms, Si10–O12 forms, Ge8–Si10 breaks, O11–O12 breaks, H35 moves from O12 to O15, H37 moves from O14 to O11 and H38 moves from O15 to O14.", "unstable_mode_per_cm": "409i", "that_mode_mostly_changes": ["O11–O12", "Ge8–O12"], "free_energy_at_25_C_kJ_per_mol": {"ωB97M-V": 137.4, "PBE0-D3(BJ)": 120.0, "r²SCAN-D4": 91.1, "LC-ωPBE-D3(BJ)": 162.1, "ωB97M-V in C-PCM": 147.7}, "energy_without_thermal_terms_by_ωB97M-V_kJ_per_mol": 83.6, "centre": "Ge8", "centre's_charge": -0.2, "centre's_neighbours": [{"atoms": "Ge8–Si10", "group": "SiH₂(O)(Si), which leaves", "length_ang": 2.631, "bond_order": 0.55, "charge": 0.65}, {"atoms": "Ge8–Si7", "group": "SiH₂(Si)", "length_ang": 2.414, "bond_order": 0.97, "charge": 0.25, "angle_from_the_leaving_atom": 105}, {"atoms": "Ge8–Si9", "group": "SiH₂(Si)", "length_ang": 2.403, "bond_order": 0.99, "charge": 0.25, "angle_from_the_leaving_atom": 123}, {"atoms": "Ge8–O12", "group": "O(O)(Si)", "length_ang": 2.671, "bond_order": 0.14, "charge": -0.53, "hydrogen_bonds_accepted": 1, "angle_from_the_leaving_atom": 39}, {"atoms": "Ge8–H27", "group": "H", "length_ang": 1.564, "bond_order": 0.95, "charge": -0.08, "angle_from_the_leaving_atom": 117}], "other_changing_bonds": [{"atoms": "O11–O12", "length_ang": 1.604, "bond_order": 0.85}, {"atoms": "O14–H38", "length_ang": 1.542, "bond_order": 0.18}, {"atoms": "O15–H38", "length_ang": 1.028, "bond_order": 0.64}], "other_imaginary_modes_counted_as_real_per_cm": ["83i"]}, "the products' complex"], "barrier_at_25_C_kJ_per_mol": {"ωB97M-V": 137.4, "PBE0-D3(BJ)": 120.0, "r²SCAN-D4": 91.1, "LC-ωPBE-D3(BJ)": 162.1, "ωB97M-V in C-PCM": 147.7}}, "net_reaction": {"about": "That bond's reaction with the neutral reagent, between separate molecules in the continuum with no explicit water, each at 1 mol/L but for water, which is pure. The path's own products may differ from these, as by taking up water. Against eight measured equilibria, ωB97M-V's net reactions are 28 kJ/mol (109%) too favourable for the four in which HF replaces a borate's OH, and 6 (47%) off on average for the rest.", "smiles": "OO + [SiH2]1[SiH]2[SiH2][SiH]3[SiH2][SiH]1[SiH2][GeH]([SiH2]2)[SiH2]3 >> O + [O]1[SiH2][SiH]2[SiH2][SiH]3[SiH2][SiH]([SiH2]2)[SiH2][GeH]1[SiH2]3", "free_energy_at_25_C_kJ_per_mol": {"ωB97M-V": -394.4, "PBE0-D3(BJ)": -373.7, "r²SCAN-D4": -386.4, "LC-ωPBE-D3(BJ)": -385.9, "ωB97M-V in C-PCM": -393.1}, "energy_without_thermal_terms_by_ωB97M-V_kJ_per_mol": -408.2}, "starts_in_the_search": 8607, "series": ["MH–M′ in a ten-atom cage, as on a (111) face, in which what changes is the elements", "GeH–Si at a corner of a ten-atom cage cut from silicon and capped with H, as on a (111) face, with Si elsewhere with each etchant"], "structures_ang": {"the separate cluster": ["Si -2.567 -0.672 -0.520", "Si -1.834 0.407 1.433", "Si -0.253 -0.946 2.520", "Si 1.576 -1.367 1.109", "Si 0.819 -2.434 -0.840", "Si -0.755 -1.093 -1.952", "Si 0.247 0.939 -2.561", "Ge 1.016 2.061 -0.590", "Si -0.846 2.457 0.862", "Si 2.602 0.664 0.536", "H -3.572 0.178 -1.217", "H -3.229 -1.958 -0.161", "H -2.997 0.637 2.340", "H -0.886 -2.236 2.913", "H 0.215 -0.272 3.763", "H 2.552 -2.250 1.812", "H 0.198 -3.741 -0.484", "H 1.972 -2.709 -1.743", "H -1.241 -1.806 -3.170", "H -0.735 1.797 -3.280", "H 1.393 0.687 -3.479", "H 1.679 3.405 -0.975", "H -0.386 3.161 2.092", "H -1.841 3.330 0.180", "H 3.097 1.349 1.763", "H 3.772 0.412 -0.350"], "the reactants' complex": ["Si 3.077 0.592 -2.931", "Si 1.256 1.746 -2.001", "Si 1.575 1.984 0.313", "Si 1.817 -0.117 1.331", "Si 3.635 -1.246 0.365", "Si 3.290 -1.527 -1.941", "Si 1.335 -2.773 -2.313", "Ge -0.533 -1.616 -1.354", "Si -0.703 0.523 -2.414", "Si -0.124 -1.388 0.994", "O -4.004 -1.028 2.793", "O -4.323 0.214 3.455", "O -2.639 2.148 0.863", "O -3.987 -0.142 0.248", "O -1.876 1.487 3.457", "H 4.330 1.369 -2.715", "H 2.879 0.448 -4.401", "H 1.152 3.096 -2.628", "H 2.792 2.807 0.565", "H 0.411 2.702 0.906", "H 2.059 0.063 2.793", "H 3.802 -2.574 1.018", "H 4.889 -0.471 0.585", "H 4.462 -2.237 -2.534", "H 1.124 -2.959 -3.775", "H 1.467 -4.122 -1.695", "H -1.833 -2.424 -1.584", "H -1.891 1.264 -1.911", "H -0.874 0.330 -3.881", "H 0.057 -2.742 1.588", "H -1.279 -0.744 1.669", "H -4.016 -0.767 1.828", "H -3.453 0.683 0.376", "H -3.440 0.656 3.529", "H -1.871 2.383 0.321", "H -2.277 1.971 1.760", "H -3.447 -0.711 -0.321", "H -1.092 0.922 3.537", "H -1.747 2.198 4.105"], "saddle 1": ["Si 3.172 -1.857 -2.288", "Si 2.416 0.313 -2.773", "Si 0.086 0.362 -2.515", "Si -0.623 -0.308 -0.376", "Si 0.310 -2.398 0.154", "Si 2.644 -2.433 -0.073", "Si 3.518 -0.829 1.394", "Ge 2.409 1.252 0.926", "Si 3.306 1.832 -1.228", "Si -0.131 1.306 1.279", "O -2.030 1.350 1.619", "O -2.353 2.293 2.680", "O -3.899 1.841 -0.110", "O -5.104 -0.211 0.310", "O -3.505 -0.859 2.240", "H 2.553 -2.834 -3.229", "H 4.648 -1.930 -2.488", "H 2.765 0.651 -4.186", "H -0.422 1.736 -2.796", "H -0.552 -0.545 -3.514", "H -2.091 -0.553 -0.512", "H -0.298 -3.422 -0.746", "H -0.070 -2.769 1.548", "H 3.148 -3.811 0.209", "H 3.242 -1.286 2.790", "H 5.005 -0.790 1.255", "H 3.111 2.264 1.901", "H 2.887 3.205 -1.640", "H 4.797 1.809 -1.305", "H 0.085 0.922 2.703", "H -0.147 2.760 0.963", "H -2.260 1.749 3.483", "H -4.528 -0.594 1.061", "H -3.537 1.880 -1.011", "H -3.106 1.716 0.517", "H -5.038 -0.828 -0.439", "H -4.545 0.793 0.031", "H -2.987 -1.667 2.098", "H -2.876 -0.110 2.067"], "intermediate 1": ["Si 3.077 -1.594 -2.686", "Si 1.921 0.410 -3.086", "Si -0.315 0.106 -2.449", "Si -0.553 -0.536 -0.201", "Si 0.778 -2.422 0.235", "Si 3.017 -2.135 -0.402", "Si 3.867 -0.352 0.858", "Ge 2.375 1.507 0.545", "Si 2.803 2.114 -1.742", "Si -0.081 1.251 1.272", "O -1.900 1.094 1.846", "O -2.217 2.068 2.882", "O -3.917 1.480 0.130", "O -5.033 -0.605 0.926", "O -3.263 -1.069 2.631", "H 2.475 -2.699 -3.487", "H 4.494 -1.455 -3.130", "H 1.983 0.730 -4.544", "H -1.086 1.362 -2.686", "H -0.941 -0.948 -3.301", "H -1.964 -1.012 -0.080", "H 0.191 -3.581 -0.500", "H 0.707 -2.753 1.688", "H 3.762 -3.411 -0.178", "H 3.910 -0.781 2.289", "H 5.284 -0.092 0.459", "H 3.061 2.663 1.360", "H 2.111 3.388 -2.103", "H 4.245 2.315 -2.078", "H 0.377 1.015 2.671", "H -0.319 2.665 0.870", "H -1.876 1.639 3.689", "H -5.880 -0.397 1.358", "H -3.106 1.411 0.712", "H -3.594 1.414 -0.783", "H -4.336 -0.882 1.673", "H -4.635 0.291 0.521", "H -2.651 -0.319 2.379", "H -2.772 -1.884 2.444"], "saddle 2": ["Si -0.340 1.481 3.735", "Si -1.506 0.106 2.232", "Si -2.152 1.360 0.358", "Si -0.335 2.416 -0.694", "Si 0.767 3.738 0.903", "Si 1.535 2.423 2.683", "Si 2.909 0.743 1.798", "Ge 1.685 -0.606 0.219", "Si -0.067 -1.601 1.524", "Si 1.082 0.901 -1.831", "O -0.114 -0.940 -3.615", "O 0.575 -0.737 -2.203", "O -1.669 -3.851 -1.744", "O -2.501 -1.707 -2.700", "O 0.806 -3.450 -1.947", "H -1.228 2.569 4.239", "H 0.083 0.676 4.917", "H -2.723 -0.439 2.907", "H -3.152 2.389 0.766", "H -2.844 0.458 -0.611", "H -0.930 3.359 -1.693", "H 1.914 4.445 0.264", "H -0.159 4.788 1.419", "H 2.278 3.274 3.662", "H 4.076 1.397 1.136", "H 3.465 -0.079 2.915", "H 2.676 -1.777 -0.091", "H -0.850 -2.585 0.724", "H 0.435 -2.336 2.724", "H 0.717 1.350 -3.254", "H 2.488 1.429 -1.826", "H -0.009 -0.035 -3.981", "H -1.916 -3.925 -0.805", "H -2.076 -2.936 -2.114", "H 0.848 -2.464 -1.992", "H -2.791 -1.087 -2.010", "H -1.663 -1.320 -3.078", "H 1.307 -3.689 -1.151", "H -0.624 -3.735 -1.783"], "the products' complex": ["Si -1.186 2.160 -2.913", "Si -1.997 0.759 -1.210", "Si -1.874 1.803 0.893", "Si 0.201 2.812 1.345", "Si 0.888 4.152 -0.451", "Si 0.994 2.881 -2.420", "Si 2.457 1.054 -2.202", "Ge 1.550 -0.722 -0.850", "Si -0.750 -1.223 -1.295", "Si 1.836 1.174 1.778", "O 0.675 -4.559 0.704", "O 1.549 -0.207 0.925", "O -2.045 -4.573 1.168", "O 0.870 -2.414 2.466", "O -1.843 -2.296 2.704", "H -2.060 3.358 -3.050", "H -1.211 1.423 -4.207", "H -3.428 0.433 -1.482", "H -2.185 0.803 1.954", "H -2.934 2.850 0.942", "H 0.059 3.667 2.561", "H -0.069 5.273 -0.665", "H 2.223 4.739 -0.145", "H 1.499 3.737 -3.533", "H 3.770 1.479 -1.649", "H 2.683 0.445 -3.541", "H 2.471 -1.962 -0.839", "H -1.238 -2.229 -0.320", "H -0.832 -1.803 -2.665", "H 3.187 1.710 1.451", "H 1.814 0.803 3.217", "H 0.853 -4.248 -0.197", "H -2.577 -4.404 0.376", "H -2.149 -1.481 2.277", "H -2.079 -3.729 1.686", "H 0.897 -3.167 1.830", "H 1.143 -1.632 1.937", "H -0.310 -4.612 0.769", "H -0.851 -2.258 2.648"], "saddle 3": ["Si 0.073 1.661 3.830", "Si -1.051 -0.058 2.690", "Si -2.285 0.890 0.936", "Si -0.946 2.113 -0.552", "Si 0.111 3.793 0.705", "Si 1.471 2.832 2.352", "Si 2.963 1.362 1.298", "Ge 1.787 -0.368 0.093", "Si 0.577 -1.505 1.830", "Si 0.605 0.893 -1.891", "O 0.566 -1.081 -3.924", "O 0.847 -0.782 -2.373", "O -2.468 -2.932 -0.310", "O -0.710 -3.490 -4.081", "O -0.265 -3.030 -1.616", "H -0.906 2.604 4.442", "H 0.875 1.074 4.942", "H -1.973 -0.759 3.633", "H -3.327 1.792 1.505", "H -3.025 -0.177 0.198", "H -1.903 2.808 -1.472", "H 0.934 4.652 -0.195", "H -0.902 4.680 1.348", "H 2.204 3.896 3.102", "H 3.821 2.152 0.367", "H 3.876 0.775 2.323", "H 2.938 -1.356 -0.288", "H -0.064 -2.758 1.344", "H 1.487 -1.902 2.947", "H -0.145 1.181 -3.192", "H 1.802 1.770 -2.067", "H 0.048 -0.280 -4.148", "H -2.305 -3.214 0.606", "H -2.817 -2.028 -0.231", "H 0.139 -2.114 -1.769", "H -0.144 -4.159 -4.499", "H -0.260 -2.623 -4.237", "H -0.489 -3.369 -2.560", "H -1.139 -2.942 -1.084"]}, "run_times": ["search by a learned potential (OrbMol-v2) plus a model of solvation (39 atoms): 1,099 s on 32 vCPUs (AMD EPYC).", "convergence of saddles, with the descents to their ends, by B3LYP-D4 in C-PCM water, in PySCF, 4 runs (39 atoms): 1,675 to 2,971 s each on 32 vCPUs (AMD EPYC).", "relaxation of the lowest candidates by B3LYP-D4 in C-PCM water, in PySCF, 3 runs (39 atoms): 1,104 to 1,799 s each on 32 vCPUs (AMD EPYC, Intel Xeon).", "vibrations by B3LYP-D4 in C-PCM water, in PySCF, 14 runs (26 to 39 atoms): 973 to 2,907 s each on 32 vCPUs (AMD EPYC, Intel Xeon).", "search by a learned potential (OrbMol-v2) plus a model of solvation, 3 runs (13 to 27 atoms): 35 to 121 s each on 16 vCPUs (AMD EPYC).", "relaxation of the lowest candidates by B3LYP-D4 in C-PCM water, in PySCF, 2 runs (26 to 27 atoms): 82 to 93 s each on 16 vCPUs (AMD EPYC).", "relaxation of the lowest candidates by B3LYP-D4 in C-PCM water, in PySCF, 3 runs (3 to 13 atoms): 17 to 130 s each on 4 vCPUs (AMD EPYC).", "vibrations by B3LYP-D4 in C-PCM water, in PySCF, 3 runs (3 to 13 atoms): 7 to 184 s each on 4 vCPUs (AMD EPYC, Intel Xeon).", "search by a learned potential (OrbMol-v2) plus a model of solvation, 2 runs (3 to 4 atoms): 10 to 60 s each on 4 vCPUs (AMD EPYC).", "def2-TZVPD single points in PySCF, in four functionals in SMD water, and in ωB97M-V also in C-PCM and a vacuum, 6 runs (39 atoms): 921 to 1,595 s each on 16 vCPUs (AMD EPYC).", "def2-TZVPD single points in PySCF, in four functionals in SMD water, and in ωB97M-V also in C-PCM and a vacuum, 2 runs (26 to 27 atoms): 538 to 585 s each on 8 vCPUs (AMD EPYC).", "def2-TZVPD single points in PySCF, in four functionals in SMD water, and in ωB97M-V also in C-PCM and a vacuum, 3 runs (3 to 13 atoms): 18 to 108 s each on 4 vCPUs (AMD EPYC, Intel Xeon)."]}